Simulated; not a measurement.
{"title": "Dissociative adsorption, on bare monoclinic HfO₂(-111): HfCp(NMe₂)₃ dissociates at its bond to NMe₂", "sort": "dissociative adsorption", "process": "Steps of this sort occur in chemical vapour and atomic layer deposition. These molecules and this surface are one of many combinations that were calculated for comparison, and need not be a working process.", "equation": "HfCp(NMe₂)₃ → Hf(C₅H₅)(NMe₂)₂* + NMe₂*", "notation": "A star marks what is bound to the surface. Cp is cyclopentadienyl and NMe₂ is dimethylamido.", "surface": "bare monoclinic HfO₂(-111)", "molecules": ["HfCp(NMe₂)₃, (cyclopentadienyl)tris(dimethylamido)hafnium"], "series": [{"series": "on several surfaces: HfCp(NMe₂)₃ dissociates at its bond to NMe₂", "what_changes": "the surface", "here": "bare monoclinic HfO₂(-111)"}, {"series": "on bare monoclinic HfO₂(-111): M(C₅H₅)(NMe₂)₃ dissociates at its bond to NMe₂", "what_changes": "the central atom M", "here": "Hf"}, {"series": "on bare monoclinic HfO₂(-111): a precursor of Hf dissociates at its bond to NMe₂", "what_changes": "the rest of the precursor", "here": "HfCp(NMe₂)₃"}], "method": {"slab": "The slab was cut from the bulk crystal, with 3 trilayers, of which the lowest is held. Its back is bare and relaxed. The cell has r²SCAN+rVV10's own lattice constants. For this record DFT relaxed all but the 36 held atoms of the slab's 108 (Hf₃₆O₇₂), in a periodic cell of 11.87 by 12.09 Å at 114° (1.31 nm²) that is 27.5 Å high.", "dft": "Plane-wave PAW DFT in our DFT code, with a cutoff of 540 eV (around which the plane waves fade out), the Γ point alone, Gaussian smearing of 0.01 eV and a dipole correction. Each gas is one molecule in a box, at the same cutoff. Structures were converged on r²SCAN+rVV10's own forces, to 0.03 eV/Å unless a doubt says otherwise, by our optimiser, in which a learned potential only chooses the next point. Each energy is then a single point with a search for lower electronic states, magnetic ones included. The values in HSE06-D3(BJ), rev-vdW-DF2, RPBE and ωB97M-V are such single points on r²SCAN+rVV10's structures, and not those methods' own minima or saddles. RPBE has no dispersion term, so can put a state that dispersion binds, as it does a large adsorbed molecule, far too high.", "search": "Paths were searched with the potential PET-MAD (PET-MAD-S 1.6, learned from r²SCAN without spin), with D3(BJ) added. From 16 choices of reacting atoms it relaxed 224 poses with the bonds half made, tried to climb from 36 of them to saddles, and drove the bonds from 20 other starts, and found 13 paths, repeats included. The choices were of these sorts: with the molecule's Hf brought to an O atom bonded to two Hf, and its N to a Hf atom bonded to six O, across the bond between those; with the molecule's Hf brought to an O atom bonded to two Hf, and its N to a Hf atom bonded to six O; with the molecule's Hf brought to an O atom bonded to three Hf, and its N to a Hf atom bonded to six O, across the bond between those; with the molecule's Hf brought to an O atom bonded to three Hf, and its N to a Hf atom bonded to six O; with the molecule's Hf brought to an O atom bonded to four Hf, and its N to a Hf atom bonded to six O; with the molecule's Hf brought to an O atom bonded to four Hf, and its N to a Hf atom bonded to six O, across the bond between those. A second learned potential made 177 further searches for saddles and relaxed 200 poses of the adsorbed gas. 5 of the lowest paths were then tried in DFT. The record gives one that runs downhill from the gas if there is one, and otherwise the lowest, preferring those without side reactions. Each saddle has a negative curvature in DFT, and was followed down on both sides. A lower path, or another reaction altogether, may exist. Any barrier between the gas and the path's start wasn't searched for in DFT.", "zero_point_terms": "They are harmonic, from the vibrations of 18 atoms at and around the reacting bonds, with all the others held. Each is for r²SCAN+rVV10's own states, and needn't suit a method whose value is between others. None is given for a value whose free molecule isn't wholly among those atoms.", "warnings": "The optimiser's points go through the program's interface for dynamics, which can warn of a trajectory's energy whenever the search jumps to an unrelated structure. A real change of electronic state at a given structure shows against its single point, and is then listed as a doubt."}, "known_errors": ["This sort of step missed our check against measurements. Against 2 measured activation energies of water's and methanol's sticking on Si(001), with zero-point terms added, r²SCAN+rVV10 was off by 0.45 eV on average (123% of their mean size), and too low in each. On the same structures the error was 0.27 eV (74%) in HSE06-D3(BJ), 0.33 eV (92%) in rev-vdW-DF2, 0.15 eV (40%) in RPBE. An apparent activation energy of sticking is only a rough measure of the saddle's energy from the gas. No precursor was checked.", "In 97 random steps of this kind, searched with one potential, a second search with twice the tries found a path more than 0.1 eV lower, or one with no barrier, in 16, where barriers averaged 0.9 eV. Three slower ones hadn't ended, and neither search can find a mechanism that wasn't among its routes.", "On our structures, mostly of non-metals, VASP's single points repeated 133 of r²SCAN+rVV10's barriers to 0.008 eV on average (1% of their mean size), and 159 reaction energies to 0.012 eV (1%). A finer k-mesh moved such values by under 0.01 eV on average (under 1%), and by 0.17 eV at most.", "Energies are electronic ones, extrapolated to no smearing, with no zero-point, thermal or entropy terms and no spin–orbit coupling. They hold for this slab and coverage, and the slab's size wasn't varied for this case."], "doubts": ["Some of these results are doubtful; see the notes after them."], "reacting_bonds": {"site_and_mechanism": "with the molecule's Hf brought to an O atom bonded to two Hf, and its N to a Hf atom bonded to six O, across the bond between those", "bonds_to_form": ["Hf109–O107", "N121–Hf97"], "bonds_to_break": ["Hf109–N121"], "bonds_free_to_break_or_stay": ["O107–Hf97"]}, "outcome": "One saddle was found on the path.", "values": [{"quantity": "barrier, for a later part of the step", "definition": "The energy of the saddle less that of the adsorbed complex. The path itself starts 0.96 eV above the latter, and no barrier between those two was calculated.", "eV": {"r²SCAN+rVV10": 1.02, "HSE06-D3(BJ)": 0.9, "rev-vdW-DF2": 0.88, "RPBE": 0.17, "ωB97M-V": 1.18}, "agreement": "The slab's 4 methods with dispersion span 0.30 eV, or 29% of r²SCAN+rVV10's value.", "zero_point_term_to_add_eV": {"r²SCAN+rVV10": -0.04}}, {"quantity": "saddle's energy from the gas, for a later part of the step", "definition": "The energy of the saddle less that of the reactants apart. It's negative where the saddle lies below the gas's level.", "eV": {"r²SCAN+rVV10": -2.03, "HSE06-D3(BJ)": -2.31, "rev-vdW-DF2": -1.46, "RPBE": 1.15, "ωB97M-V": -2.26}, "agreement": "The slab's 4 methods with dispersion agree on the sign, and span 0.85 eV, or 42% of r²SCAN+rVV10's value. RPBE, without dispersion, has the opposite sign to r²SCAN+rVV10."}, {"quantity": "reverse barrier, for a part of the step", "definition": "The energy of the saddle less that of the path's end.", "eV": {"r²SCAN+rVV10": 0.91, "HSE06-D3(BJ)": 0.84, "rev-vdW-DF2": 0.81, "RPBE": 0.28, "ωB97M-V": 1.02}, "agreement": "The slab's 4 methods with dispersion span 0.21 eV, or 23% of r²SCAN+rVV10's value.", "zero_point_term_to_add_eV": {"r²SCAN+rVV10": 0.02}}, {"quantity": "largest rise", "definition": "Each method's own largest rise from one state to a later one, between the reactants and the products, among the states that it calculated. In r²SCAN+rVV10 it's from the adsorbed complex to the saddle.", "eV": {"r²SCAN+rVV10": 1.02, "HSE06-D3(BJ)": 0.9, "rev-vdW-DF2": 0.88, "RPBE": 1.15, "ωB97M-V": 1.18}, "agreement": "The slab's 4 methods with dispersion span 0.30 eV, or 29% of r²SCAN+rVV10's value.", "zero_point_term_to_add_eV": {"r²SCAN+rVV10": -0.04}}, {"quantity": "adsorption energy", "definition": "The energy of the adsorbed complex less that of the reactants apart. It's negative where the gas binds, before it reacts. Only places near the reacting sites were searched.", "eV": {"r²SCAN+rVV10": -3.05, "HSE06-D3(BJ)": -3.21, "rev-vdW-DF2": -2.34, "RPBE": 0.98, "ωB97M-V": -3.44}, "agreement": "The slab's 4 methods with dispersion agree on the sign, and span 1.10 eV, or 36% of r²SCAN+rVV10's value. RPBE, without dispersion, has the opposite sign to r²SCAN+rVV10."}, {"quantity": "reaction energy", "definition": "The energy of the path's end less that of the reactants apart. It's negative where the step releases energy. The product is the minimum in which this path ends, and may not be the lowest.", "eV": {"r²SCAN+rVV10": -2.94, "HSE06-D3(BJ)": -3.14, "rev-vdW-DF2": -2.27, "RPBE": 0.87, "ωB97M-V": -3.28}, "agreement": "The slab's 4 methods with dispersion agree on the sign, and span 1.01 eV, or 34% of r²SCAN+rVV10's value. RPBE, without dispersion, has the opposite sign to r²SCAN+rVV10."}, {"quantity": "reaction energy to the lowest product found", "definition": "The same equation's energy, to the lowest product of a separate search over sites and conformers, which a learned potential proposed and DFT relaxed. No path to that product was calculated. This case's series take this value. Its route or site, before it relaxed: with the molecule's Hf brought to an O atom bonded to two Hf, and its N to a Hf atom bonded to six O. In it Hf92 is bonded to N130, O104, O85, O95, O102, O80 and O71; O107 is bonded to Hf109, Hf83 and Hf97; N130 is bonded to C129, C131 and Hf92.", "eV": {"r²SCAN+rVV10": -3.9, "HSE06-D3(BJ)": -4.19, "rev-vdW-DF2": -3.19, "RPBE": -0.04, "ωB97M-V": -4.24}, "agreement": "The slab's 4 methods with dispersion agree on the sign, and span 1.05 eV, or 27% of r²SCAN+rVV10's value. RPBE, without dispersion, has the same sign as r²SCAN+rVV10."}], "notes": ["The first search's path had its top at -2.03 eV from the reactants apart in r²SCAN+rVV10, and a saddle at which none of the step's bonds was clearly changing. So the search was repeated from another seed. That gave a path whose saddles and end reach -1.81 eV, and whose last energy, with any further reactions, is -3.32 eV. It was less sound or not clearly better, so this record gives the first. The first's last energy is -2.94 eV.", "No rate is given, since the barrier or the vibrations that were calculated don't support one."], "states": {"about": "All of these are r²SCAN+rVV10's, unless a key names another method. An atom's number is its place in the cell, and a bonded neighbour is any atom within about 1.3 times the sum of the covalent radii, which at a saddle can be a mere contact. Energies count from the surface before the step, with any arriving gas far away. An imaginary wavenumber is from DFT's curvature along a direction that the optimiser's model gave, so its size is a lower limit. A slab's gap and edges are those of the whole thin slab at its k-points, surface states and underside included, so they aren't the material's own. Where a molecule has no bound empty level, its LUMO is a state of its box. The dipole is the whole cell's, and is positive where its positive end is on top.", "in_order": [{"state": "the surface before the step", "is": "a minimum", "lengths_Å": {"O107–Hf97": 1.97}, "bonded_neighbours_Å": {"Hf97": "O107 1.97, O73 1.99, O94 2.11, O76 2.24, O100 2.26, O103 2.26", "O107": "Hf83 1.97, Hf97 1.97"}, "bader_charges_e": {"Hf97": 2.69, "O107": -1.25}, "gap_eV": {"r²SCAN+rVV10": 4.56, "HSE06-D3(BJ)": 5.67}, "band_edges_from_the_vacuum_eV": {"r²SCAN+rVV10": {"highest_filled": -6.86, "lowest_empty": -2.3}, "HSE06-D3(BJ)": {"highest_filled": -7.54, "lowest_empty": -1.87}}, "dipole_e_Å": 0.0}, {"state": "the arriving gas", "is": "a molecule of HfC₁₁H₂₃N₃", "lengths_Å": {"Hf109–N121": 2.04}, "bonded_neighbours_Å": {"Hf109": "N139 2.04, N121 2.04, N130 2.05, C113 2.51, C112 2.53, C114 2.54, C110 2.55, C111 2.56", "N121": "C122 1.44, C120 1.46, Hf109 2.04"}, "bader_charges_e": {"Hf109": 2.35, "N121": -1.25}, "homo_lumo_gap_eV": {"r²SCAN+rVV10": 3.76, "HSE06-D3(BJ)": 4.56}}, {"state": "the adsorbed complex", "is": "a minimum off the path, the lowest that was found with the gas whole, which may lie at another site", "energy_eV": -3.05, "lengths_Å": {"Hf109–N121": 2.34, "Hf109–O107": 2.16, "N130–Hf97": 2.29}, "bonded_neighbours_Å": {"Hf97": "O73 2.08, O94 2.09, O76 2.16, O103 2.17, O107 2.18, O100 2.25, N130 2.29", "O107": "Hf83 2.06, Hf109 2.16, Hf97 2.18", "Hf109": "N139 2.11, N130 2.28, N121 2.34, O107 2.16, O100 2.52, C113 2.53, C112 2.53, C111 2.58, C114 2.59, C110 2.62", "N121": "C120 1.46, C122 1.48, Hf109 2.34, Hf93 2.38", "N130": "C129 1.47, C131 1.47, Hf109 2.28, Hf97 2.29"}, "bader_charges_e": {"Hf97": 2.7, "O107": -1.34, "Hf109": 2.48, "N121": -1.24, "N130": -1.26, "sum over the atoms from the gas": 0.08}, "gap_eV": {"r²SCAN+rVV10": 3.04, "HSE06-D3(BJ)": 3.97}, "dipole_e_Å": 0.47, "other_bonds_since_the_reactants": "Hf88–C120, Hf88–H124, Hf93–N121, Hf97–N130 and O100–Hf109 formed"}, {"state": "the path's start", "is": "a minimum", "energy_eV": -2.09, "lengths_Å": {"Hf109–O107": 2.03, "N121–Hf97": 2.28, "Hf109–N121": 2.56, "O107–Hf97": 2.15}}, {"state": "the saddle", "is": "a saddle", "energy_eV": -2.03, "lengths_Å": {"Hf109–O107": 2.01, "N121–Hf97": 2.16, "Hf109–N121": 3.28, "O107–Hf97": 2.21}, "angles_deg": {"N121–Hf109–O107": 61, "Hf97–O107–Hf109": 129, "Hf109–N121–Hf97": 86, "O107–Hf97–N121": 83}, "imaginary_wavenumber_per_cm": 34, "bonded_neighbours_Å": {"Hf97": "O94 2.13, O73 2.18, O103 2.19, O107 2.21, O76 2.22, O100 2.26, N121 2.16", "O107": "Hf109 2.01, Hf83 2.08, Hf97 2.21", "Hf109": "O107 2.01, N130 2.04, N139 2.13, C114 2.52, C110 2.53, C113 2.54, C111 2.55, C112 2.56", "N121": "C120 1.45, C122 1.46, Hf97 2.16"}, "bader_charges_e": {"Hf97": 2.72, "O107": -1.35, "Hf109": 2.43, "N121": -1.22, "sum over the atoms from the gas": 0.03}, "gap_eV": {"r²SCAN+rVV10": 2.83, "HSE06-D3(BJ)": 3.81}, "dipole_e_Å": 0.48}, {"state": "the path's end", "is": "a minimum", "energy_eV": -2.94, "lengths_Å": {"Hf109–O107": 2.06, "N121–Hf97": 2.1, "Hf109–N121": 4.62, "O107–Hf97": 2.48}, "bonded_neighbours_Å": {"Hf97": "N121 2.10, O94 2.13, O73 2.19, O103 2.20, O76 2.22, O100 2.24, O107 2.48", "O107": "Hf83 2.03, Hf109 2.06, Hf97 2.48", "Hf109": "O107 2.06, O104 2.09, N130 2.21, N139 2.33, C110 2.50, C111 2.50, C114 2.51, C112 2.53, C113 2.53", "N121": "C120 1.45, C122 1.46, Hf97 2.10"}, "bader_charges_e": {"Hf97": 2.7, "O107": -1.31, "Hf109": 2.47, "N121": -1.23, "sum over the atoms from the gas": 0.08}, "gap_eV": {"r²SCAN+rVV10": 2.63, "HSE06-D3(BJ)": 3.57}, "dipole_e_Å": 0.59, "other_bonds_since_the_reactants": "Hf88–N130, Hf98–N139 and O104–Hf109 formed"}]}, "structures": {"about": "Positions in Å of the reacting groups and the atoms that hold them, with the vacuum along +z. The slab is periodic in its plane, so two bonded atoms may be printed a cell apart. The minima and saddles are r²SCAN+rVV10's.", "the path's start": "O73 0.43 10.03 12.37; O76 -2.36 10.92 12.65; Hf83 2.12 9.07 13.28; Hf88 2.00 5.68 13.35; O94 0.77 12.48 13.91; Hf97 -0.60 10.88 14.02; Hf98 5.10 7.16 13.90; O100 -1.70 8.90 14.17; O103 -1.69 12.77 14.22; O104 3.98 9.08 14.26; O107 1.11 9.89 14.86; Hf109 1.12 9.43 16.84; C110 2.48 11.51 17.33; C111 1.61 11.40 18.44; C112 1.95 10.25 19.16; C113 3.02 9.62 18.50; C114 3.35 10.40 17.37; H115 2.47 12.29 16.59; H116 0.84 12.10 18.72; H117 1.46 9.90 20.06; H118 3.51 8.70 18.80; H119 4.11 10.19 16.64; C120 -2.27 10.49 16.68; N121 -0.91 10.90 16.27; C122 -0.79 12.26 16.83; H123 -2.34 10.39 17.77; H124 -3.01 11.25 16.38; H125 -2.55 9.54 16.24; H126 0.17 12.71 16.58; H127 -1.59 12.90 16.46; H128 -0.89 12.23 17.92; C129 0.01 7.61 19.20; N130 -0.18 8.20 17.88; C131 -1.32 7.57 17.26; H132 0.98 7.87 19.62; H133 -0.77 7.93 19.90; H134 -0.04 6.51 19.15; H135 -2.26 7.78 17.79; H136 -1.45 7.92 16.23; H137 -1.21 6.47 17.23; C138 3.67 7.33 16.66; N139 2.30 7.63 16.31; C140 1.57 6.39 16.36; H141 4.07 6.49 16.05; H142 4.33 8.19 16.56; H143 3.79 6.94 17.69; H144 0.55 6.48 15.99; H145 1.51 5.95 17.38; H146 2.07 5.57 15.78", "the saddle": "O73 0.42 10.00 12.37; O76 -2.36 10.93 12.67; Hf83 2.11 9.07 13.26; Hf88 2.00 5.68 13.35; O94 0.78 12.46 13.95; Hf97 -0.63 10.88 14.06; Hf98 5.10 7.16 13.89; O100 -1.68 8.87 14.09; O103 -1.68 12.80 14.21; O104 3.96 9.08 14.27; O107 1.12 9.84 14.91; Hf109 1.40 9.17 16.79; C110 2.47 11.41 17.29; C111 1.56 11.17 18.35; C112 2.04 10.07 19.10; C113 3.22 9.62 18.49; C114 3.49 10.44 17.37; H115 2.37 12.18 16.53; H116 0.67 11.73 18.56; H117 1.56 9.66 19.97; H118 3.83 8.79 18.83; H119 4.33 10.35 16.70; C120 -2.66 10.38 16.49; N121 -1.33 10.84 16.11; C122 -1.14 12.09 16.84; H123 -2.72 10.16 17.57; H124 -3.44 11.14 16.28; H125 -2.93 9.44 15.98; H126 -0.17 12.54 16.61; H127 -1.92 12.83 16.59; H128 -1.19 11.92 17.92; C129 0.07 7.40 19.02; N130 -0.03 8.05 17.73; C131 -1.19 7.57 17.02; H132 1.04 7.56 19.48; H133 -0.70 7.76 19.72; H134 -0.07 6.31 18.92; H135 -2.12 7.71 17.58; H136 -1.31 8.11 16.08; H137 -1.12 6.48 16.81; C138 3.97 7.24 16.68; N139 2.56 7.43 16.41; C140 1.90 6.14 16.54; H141 4.38 6.39 16.10; H142 4.55 8.14 16.49; H143 4.17 6.93 17.72; H144 0.86 6.17 16.21; H145 1.90 5.75 17.57; H146 2.42 5.36 15.95", "the path's end": "O73 0.41 10.07 12.35; O76 -2.38 10.92 12.69; Hf83 2.06 9.10 13.10; Hf88 2.00 5.75 13.44; O94 0.80 12.40 14.02; Hf97 -0.66 10.85 14.09; Hf98 5.14 7.08 14.05; O100 -1.69 8.86 14.07; O103 -1.66 12.80 14.22; O104 3.84 9.17 14.47; O107 1.31 9.59 14.92; Hf109 2.69 8.69 16.15; C110 2.10 10.67 17.54; C111 1.17 9.66 17.88; C112 1.87 8.62 18.54; C113 3.23 8.98 18.60; C114 3.38 10.25 17.98; H115 1.87 11.57 16.99; H116 0.13 9.67 17.60; H117 1.45 7.71 18.93; H118 4.02 8.40 19.05; H119 4.30 10.81 17.87; C120 -2.33 9.85 16.74; N121 -1.44 10.75 16.04; C122 -1.27 11.95 16.87; H123 -1.98 9.61 17.76; H124 -3.33 10.29 16.87; H125 -2.43 8.90 16.20; H126 -0.50 12.60 16.46; H127 -2.20 12.53 16.94; H128 -0.97 11.68 17.89; C129 1.92 5.51 16.60; N130 1.66 6.75 15.85; C131 0.23 7.04 16.08; H132 2.91 5.14 16.41; H133 1.79 5.65 17.68; H134 1.21 4.73 16.29; H135 0.01 7.17 17.15; H136 -0.08 7.97 15.59; H137 -0.39 6.18 15.78; C138 5.73 8.51 16.71; N139 4.71 7.53 16.30; C140 4.98 6.34 17.14; H141 6.73 8.17 16.40; H142 5.57 9.50 16.26; H143 5.75 8.65 17.79; H144 4.66 5.43 16.65; H145 4.51 6.41 18.13; H146 6.06 6.24 17.28"}, "notes_on_the_results": {"doubts": ["The path's start lies 0.96 eV above the adsorbed complex. No path up to it was converged, so a higher saddle may lie there. Or a much easier way may start from that complex.", "At the path's start Hf109–N121 parted already. No saddle was located for that, and one may lie higher.", "At the saddle none of the step's own bonds is clearly forming or breaking: each is either well beyond a bond's length or little changed by the unstable mode, in which N121 moves most. So it's either a very loose saddle or that of another motion on the way, such as a group's turning. Values that rest on it are this path's, and a better path may lie lower."]}, "run_times": ["search for the step's paths with the learned potential PET-MAD and D3(BJ), 2 runs (146 atoms): 9,800 to 10,539 s each on 16 vCPUs (AMD EPYC, Intel Xeon).", "first guesses at the step's saddles with the learned potential PET-MAD and D3(BJ), 2 runs (146 atoms): 488 to 940 s each on 16 vCPUs (AMD EPYC, Intel Xeon).", "searches for saddles and their ends with a learned potential, and not DFT, 6 runs (146 atoms): 31 to 510 s each on one shared H100.", "turning groups about their bonds, with no energies, 2 runs: 3 to 5 s each on 4 vCPUs (Intel Xeon).", "relaxations with a learned potential, and not DFT, 3 runs (146 atoms): 45 to 108 s each on one shared H100.", "checks of the proposed structures with the learned potential PET-MAD and D3(BJ), 3 runs (146 atoms): 29 to 2,955 s each on 8 vCPUs (AMD EPYC, Intel Xeon).", "r²SCAN+rVV10 relaxation in our DFT code, with the learned potential PET-MAD choosing the steps, 12 runs (108 to 146 atoms): 40 to 495 s each on 16 vCPUs (AMD EPYC, Intel Xeon).", "r²SCAN+rVV10 single point in our DFT code, with a search for lower electronic states, 18 runs (108 to 146 atoms): 84 to 553 s each on 16 vCPUs (AMD EPYC, Intel Xeon).", "r²SCAN+rVV10 relaxation of a molecule in our DFT code, with the learned potential PET-MAD choosing the steps (38 atoms): 103 s on 16 vCPUs (AMD EPYC).", "r²SCAN+rVV10 single point of a molecule in our DFT code, with a search for lower electronic states (38 atoms): 48 s on 16 vCPUs (AMD EPYC).", "r²SCAN+rVV10 search for saddles and their ends in our DFT code, with the learned potential PET-MAD choosing the steps, 2 runs (146 atoms): 3,004 to 4,269 s each on 16 vCPUs (AMD EPYC).", "search for the lowest product with the learned potential PET-MAD and D3(BJ) (146 atoms): 596 s on 16 vCPUs (AMD EPYC).", "rev-vdW-DF2 single point in our DFT code, with a search for lower electronic states, 2 runs (108 to 146 atoms): 39 to 62 s each on 16 vCPUs (AMD EPYC).", "RPBE single point in our DFT code, with a search for lower electronic states, 2 runs (108 to 146 atoms): 36 to 74 s each on 16 vCPUs (AMD EPYC).", "HSE06-D3(BJ) single point in our DFT code, with a search for lower electronic states, 2 runs (108 to 146 atoms): 21 s each on one H200.", "ωB97M-V single point in our DFT code, with a search for lower electronic states, 2 runs (108 to 146 atoms): 46 to 51 s each on one H200.", "rev-vdW-DF2 single point of a molecule in our DFT code, with a search for lower electronic states (38 atoms): 42 s on 16 vCPUs (AMD EPYC).", "RPBE single point of a molecule in our DFT code, with a search for lower electronic states (38 atoms): 29 s on 16 vCPUs (AMD EPYC).", "HSE06-D3(BJ) single point of a molecule in our DFT code, with a search for lower electronic states (38 atoms): 12 s on one H200.", "ωB97M-V single point of a molecule in our DFT code, with a search for lower electronic states (38 atoms): 45 s on one H200.", "rev-vdW-DF2 single points on 3 structures in our DFT code, with a search for lower electronic states, 2 runs (146 atoms): 441 to 522 s each on 16 vCPUs (Intel Xeon).", "RPBE single points on 3 structures in our DFT code, with a search for lower electronic states, 2 runs (146 atoms): 166 to 896 s each on 16 vCPUs (AMD EPYC, Intel Xeon).", "HSE06-D3(BJ) single points on 3 structures in our DFT code, with a search for lower electronic states, 2 runs (146 atoms): 1,779 to 5,732 s each on 16 vCPUs (AMD EPYC, Intel Xeon).", "ωB97M-V single points on 3 structures in our DFT code, with a search for lower electronic states, 2 runs (146 atoms): 7,774 to 10,877 s each on 16 vCPUs (Intel Xeon).", "r²SCAN+rVV10 force constants by finite differences in our DFT code, 9 runs (38 to 146 atoms): 537 to 3,272 s each on 16 vCPUs (AMD EPYC, AMD EPYC 9755)."]}